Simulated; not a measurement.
{"formula": "Ca2Ni4As3P", "space_group": "P-4m2", "property": "electric field gradients and quadrupole couplings", "method": {"name": "r²SCAN", "program": "our DFT code", "known_error": "In our tests on 74 crystals, 83 quadrupole couplings of various elements lay typically 10% from the measured ones, and within 25% four times in five, though small ones can be far off."}, "notes": ["The gradients are for atoms at rest. Vzz is the tensor's principal value of largest size. A coupling is the size of eQVzz/h, for the isotope's tabulated quadrupole moment Q (Stone, IAEA, INDC(NDS)-0833, 2021). A site's number counts its element's sites in the structure's order."], "caution": "Some of these results are doubtful; see the notes after them.", "values": {"sites": {"Ca": {"Vzz_1e21_V_per_m2": 0.28, "asymmetry": 0.16, "isotope": "43Ca", "quadrupole_coupling_size_MHz": 0.273, "highest_NQR_line_MHz": 0.058}, "Ni1": {"Vzz_1e21_V_per_m2": 0.16, "asymmetry": 0.0, "isotope": "61Ni", "quadrupole_coupling_size_MHz": 0.62, "highest_NQR_line_MHz": 0.31}, "Ni2": {"Vzz_1e21_V_per_m2": 0.02}, "Ni3": {"Vzz_1e21_V_per_m2": -1.57, "asymmetry": 0.23, "isotope": "61Ni", "quadrupole_coupling_size_MHz": 6.14, "highest_NQR_line_MHz": 3.1}, "As1": {"Vzz_1e21_V_per_m2": -13.7, "asymmetry": 0.0, "Vzz_axis": "along c", "isotope": "75As", "quadrupole_coupling_size_MHz": 103, "highest_NQR_line_MHz": 51.6}, "As2": {"Vzz_1e21_V_per_m2": 0.71, "asymmetry": 0.49, "Vzz_axis": "along c (towards a neighbouring Ni)", "isotope": "75As", "quadrupole_coupling_size_MHz": 5.33, "highest_NQR_line_MHz": 2.77}, "P": {"Vzz_1e21_V_per_m2": -5.0, "asymmetry": 0.0}}}, "structure": {"cell": {"a": 4.08, "c": 9.451}, "sites": [["Ca", "2g", 0, 0.5, 0.2533], ["Ni", "1a", 0, 0, 0], ["Ni", "1b", 0.5, 0.5, 0], ["Ni", "2g", 0, 0.5, 0.6148], ["As", "1c", 0.5, 0.5, 0.5], ["As", "2g", 0, 0.5, 0.8662], ["P", "1d", 0, 0, 0.5]], "relaxed_in": "r²SCAN", "starting_structure": "a calculated one from the Alexandria database"}, "ground_state": {"method": "r²SCAN", "program": "our DFT code", "energy_above_hull_meV_per_atom": 38, "magnetic_order": "none"}, "notes_on_the_results": {"notes": ["By Löwdin's projections, As1's p orbital along the axis of Vzz holds 1.40 electrons, and the two across it 1.14 each on average; As2's p orbital along the axis of Vzz holds 1.31 electrons, and the two across it 1.34 each on average. These counts move charge from anions to cations, so they compare only between sites with like neighbours, and to about 0.03 electron. In our tests such counts followed large changes of a gradient, but not always those of about 10%.", "The gradient at Ni1, Ni2 and Ni3 is less sure than the known error says. In our repeats of gradients over 0.3 × 10²¹ V/m² that passed our other checks, our DFT code's and VASP's sizes differed by over a quarter at 17 of 48 sites of Ni and 12 of 44 of Ir, against 4% of all others.", "At Ca, Ni1, Ni2, Ni3 and P, a coarser mesh of k-points may change the gradient by up to a quarter, or by 0.04 × 10²¹ V/m² where it is small.", "At Ni2 the asymmetry comes out as 0.00, and 61Ni's coupling and highest NQR line as 0.061 and 0.031 MHz. Only Vzz is given as a value, and it shows only that the gradient is near zero, since in a metal so small a one may be mostly the k-mesh's noise."]}, "run_times": {"this_property": ["Our DFT code, r²SCAN single point with electric field gradients (10 atoms, 2,352 k-points): 41 s on 16 vCPUs (AMD EPYC).", "Our DFT code, r²SCAN single point with electric field gradients (10 atoms, 1,210 k-points): 77 s on 4 vCPUs (AMD EPYC).", "Our DFT code, r²SCAN single point (10 atoms, 576 k-points): 59 s on 4 vCPUs (AMD EPYC).", "Together these used 20 vCPU-minutes."]}}